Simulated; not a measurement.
{"formula": "Ca2MnO4", "space_group": "Cmce", "property": "refractive index and optical absorption", "method": {"name": "r²SCAN+U by independent particles, moved to HSE06's gap, without excitons, local fields, phonons or spin–orbit coupling", "program": "dft", "known_error": "We have no test on magnets, and in our tests on 54 other crystals with direct gaps over 1.2 eV, it missed the refractive index measured below the gap by 3% on average."}, "notes": ["In a magnet one shift for all transitions is crude, and those within an ion's own shell, which colour many such crystals, are missing.", "The onsets share the error of HSE06's gap. In our tests on 44 magnetic insulators of 3d metals, HSE06 missed the measured gap, mostly an edge of absorption, by 0.7 eV on average, and was usually too wide.", "Coordinates of k are in the reciprocal axes of the conventional cell.", "The remaining notes are on the crystal's structure and ground state.", "In our tests on oxides, the gap in r²SCAN with a U missed measured ones by 0.5 eV on average, and was about as often too wide as too narrow.", "r²SCAN+U can choose the wrong magnetic order, or give one to a crystal that really has none."], "values": {"refractive_index_at_long_wavelengths": 2.2, "electronic_permittivity": 4.86, "refractive_index_at_589_nm": 2.33, "refractive_index_at_589_nm_by_polarisation": {"along a": 2.31, "along b": 2.34, "along c": 2.34}, "birefringence_at_long_wavelengths": 0.004, "birefringence_at_589_nm": 0.028, "abbe_number": null, "onset_of_direct_absorption_at_1_per_μm_eV": 2.94, "onset_above_band_gap_eV": 0.24, "onset_of_direct_absorption_at_10_per_μm_eV": 3.48, "direct_absorption_at_589_nm_per_μm": 0, "efficiency_of_an_ideal_solar_cell_0.5_μm_thick_by_direct_absorption_percent": 5.2}, "structure": {"cell": {"a": 12.067, "b": 5.169, "c": 5.169}, "sites": [["Ca", "8d", 0.3514, 0, 0], ["Mn", "4a", 0, 0, 0], ["O", "8d", 0.161, 0, 0], ["O", "8f", 0, 0.2053, 0.2947]], "relaxed_in": "r²SCAN+U (U = 1.7 eV on Mn)", "starting_structure": "a calculated one from the Alexandria database"}, "ground_state": {"method": "r²SCAN+U", "program": "dft", "energy_above_hull_meV_per_atom": 0, "magnetic_order": "antiferromagnetic"}, "notes_on_the_results": {"notes": ["Every transition is moved up by 1.11 eV, which makes the least direct gap 2.70 eV, as in HSE06. That is also its band gap.", "The transition across r²SCAN+U's least direct gap, at the zone-boundary point k = (1, 0, 0), is forbidden or nearly so: its Kane energy 2|p|²/m is under 0.01 eV. The first transition at that point whose mean Kane energy is 1 eV or more lies 0.42 eV higher.", "Some polarisation reaches 1 per μm at 2.92 eV, and at 3.54 eV all of them do, a spread of 0.62 eV. By axis, it is first reached at 3.54 eV along a, 2.94 eV along b and 2.92 eV along c.", "Up to 10 eV, the mean ε₂, smoothed by 0.1 eV, has 5 peaks, of which the lowest in energy and the most prominent are 3.2 at 3.8 eV, 4.4 at 4.4 eV, 5.0 at 5.6 eV and 4.3 at 7.1 eV.", "The mean index rises by 0.1186 from 656 to 486 nm, for an Abbe number of 11.2, which doesn't count, since the crystal absorbs at or near those wavelengths.", "Sunlight (AM1.5G) offers 4.0 mA/cm² above the band gap of 2.70 eV, of which a film 500 nm thick on a mirror, with no reflection at its front, absorbs 2.4. With only the radiative loss of a perfect absorber with that gap, a film's efficiency would be 5.2%.", "The remaining notes are on the crystal's structure and ground state.", "The crystal's relaxation began in space group Pbca with 28 atoms in the primitive cell, and ended within 0.03 Å of the higher symmetry of space group Cmce."]}, "run_times": {"this_property": ["HSE06 single point with band energies (14 atoms, 48 k-points, bands at 2 k-points, spin-polarised): 50 s on 16 vCPUs (Intel Xeon).", "r²SCAN+U single point with independent-particle optics (14 atoms, 216 k-points, 108-point k-mesh for the optics, 127 bands, k·p interpolation between the k-points, spin-polarised): 46 s on 16 vCPUs (Intel Xeon).", "r²SCAN+U single point with independent-particle optics (14 atoms, 216 k-points, 1 k-point for the optics, 50 empty bands, spin-polarised): 33 s on 16 vCPUs (Intel Xeon).", "Together these used 34 vCPU-minutes."]}}